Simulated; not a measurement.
{"formula": "LaScS3", "space_group": "Pnma", "property": "spin–orbit splittings at the band edges", "method": {"name": "r²SCAN with spin–orbit coupling", "program": "dft", "known_error": "In our tests on 11 semiconductors with no atom heavier than tellurium, r²SCAN's split-off energies were typically 5% under the measured ones (in Carrier and Wei, arXiv:cond-mat/0403409), while its gaps are usually too narrow, and its spin splittings have had only one test against measurement (Sakano et al., arXiv:1205.3005)."}, "notes": ["The bands, and so the gap, were made self-consistent with spin–orbit coupling, with no atom moved.", "The crystal has an inversion, which with time reversal keeps every level twofold, so no band's spins are split."], "caution": "The crystal's structure or ground state is in some doubt; see the notes after the results.", "structure": {"cell": {"a": 8.124, "b": 3.952, "c": 13.515}, "sites": [["La", "4c", 0.0825, 0.25, 0.1735], ["Sc", "4c", 0.3393, 0.25, 0.9457], ["S", "4c", 0.1924, 0.25, 0.7836], ["S", "4c", 0.3413, 0.25, 0.5149], ["S", "4c", 0.481, 0.25, 0.113]], "relaxed_in": "r²SCAN", "starting_structure": "a calculated one from the Alexandria database"}, "values": {"r²SCAN_gap_without_the_coupling_eV": 0.54, "r²SCAN_gap_with_the_coupling_eV": 0.53, "valence_top_at": "Γ", "conduction_bottom_at": "Γ", "valence_spin_splitting_meV": 0, "valence_spin_splitting_coefficient_α_eV_Å": 0, "conduction_spin_splitting_meV": 0, "conduction_spin_splitting_coefficient_α_eV_Å": 0}, "ground_state": {"method": "r²SCAN", "program": "dft", "energy_above_hull_meV_per_atom": 33, "magnetic_order": "none"}, "notes_on_the_results": {"notes": ["Without the coupling, neither edge is a threefold level that lies clear of the other bands, so no split-off energy is given.", "The remaining notes are on the crystal's structure and ground state.", "The crystal lies 33 meV per atom above another structure of this formula, one from the Materials Project in space group Pnma too but with its atoms arranged differently.", "At its size, the gap in r²SCAN is typically 20 to 40% too narrow, by our tests, and can be under half the real one."]}, "run_times": {"this_property": ["r²SCAN+SOC single point with band energies (20 atoms, 36 k-points, with a search for the band edges over many further k-points): 29 s on 16 vCPUs (AMD EPYC)."]}}